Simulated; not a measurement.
{"formula": "Mn22NiC6", "space_group": "Fm-3m", "property": "Bader charges", "method": {"name": "r²SCAN, with Bader's analysis of the density", "program": "our DFT code", "known_error": "In our tests on over 100 crystals, our DFT code's and VASP's mean charges of an element differed by 0.01 e in the median, and by about 0.3 e at most, in perchlorates, where our DFT code's match a calculation with all the electrons."}, "notes": ["Sites are numbered by element in the order of the structure's list, and are given only where an element's atoms differ by 0.05 e or more.", "A range is over the atoms of one site, which the magnetic order or its distortion makes unlike.", "A Bader charge is not an oxidation state: in a salt it's usually smaller, and in an alloy it also counts how the atoms share the space.", "Our own script averages the atoms' charges, and gives any maximum of the density on a bond between two like atoms of a non-metal or metalloid to those atoms.", "Electrons between the atoms, as in an electride, count as an atom's unless the density has a maximum there.", "The remaining notes are on the crystal's structure and ground state.", "A non-collinear magnetic order, of which none was calculated, may be lower.", "r²SCAN can give a metal moments that are too large, or that the real one lacks, and can choose the wrong order.", "r²SCAN's large moments on Mn made several metals' volumes over 5% too large in our tests."], "caution": "The crystal's structure or ground state is in some doubt; see the notes after the results.", "values": {"mean_charges_e": {"Mn": 0.44, "Ni": -0.51, "C": -1.51}, "charges_of_unlike_sites_e": {"Mn1": 0.35, "Mn2": {"from": 0.43, "to": 0.58}, "Mn3": {"from": 0.35, "to": 0.44}}, "mean_basin_volumes_Å3": {"Mn": 10.7, "Ni": 12.0, "C": 9.7}}, "structure": {"cell": {"a": 10.694}, "sites": [["Mn", "8c", 0.25, 0.25, 0.25], ["Mn", "32f", 0.383, 0.383, 0.383], ["Mn", "48h", 0, 0.1682, 0.1682], ["Ni", "4a", 0, 0, 0], ["C", "24e", 0.2829, 0, 0]], "relaxed_in": "r²SCAN", "starting_structure": "a calculated one from the Alexandria database"}, "ground_state": {"method": "r²SCAN", "program": "our DFT code", "energy_above_hull_meV_per_atom": 76, "magnetic_order": "antiferromagnetic"}, "notes_on_the_results": {"notes": ["The remaining notes are on the crystal's structure and ground state.", "In its magnetic order, a distortion strains the crystal by up to 1.0% and shifts atoms by up to 0.08 Å, which is averaged out in the structure that is given."]}, "run_times": {"this_property": ["Our DFT code, r²SCAN single point with Bader charges (29 atoms, 7×7×7 k-mesh, spin-polarised): 42 min on 16 vCPUs (Intel Xeon)."]}}